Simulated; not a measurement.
{"formula": "K3GdP2S8", "space_group": "P2_1", "property": "Mössbauer parameters", "of": {"nucleus": "155Gd"}, "method": {"name": "r²SCAN+rVV10", "program": "dft", "known_error": "In our tests its isomer shifts missed 17 measured ones by 0.02 mm/s on average, of a range of 0.7."}, "notes": ["The parameters are for atoms at rest. Velocities are for the γ ray of 86.5 keV. The coupling is eQVzz, for the ground level's tabulated quadrupole moment Q of +1270 mb (Stone, IAEA, INDC(NDS)-0833, 2021).", "The isomer shift is against a source in SmPd₃, from the density at the nucleus by a straight line that is fitted to the measured shifts of 17 sites. Thirteen of those sites are in closely related silicides, and none is in an oxide. In our tests on three metals, Vzz was 0.4 to 1.6 times the measured one.", "Spin–orbit coupling is left out, which can move the gradients at and beside Gd. In our tests it moved some heavy elements' by next to nothing, and Bi's in Bi₂Se₃ by over half.", "The gradients are those of the magnetic state, whose order, uneven filling of the orbitals or slight distortion can give a site a gradient or an asymmetry that the structure's symmetry forbids.", "The remaining notes are on the crystal's structure and ground state.", "The gap in r²SCAN+rVV10 is typically 20 to 30% too narrow, by our tests.", "r²SCAN+rVV10 can choose the wrong magnetic order, or give one to a crystal that really has none."], "caution": "The crystal's structure or ground state is in some doubt; see the notes after the results.", "values": {"sites": {"Gd": {"isomer_shift_mm_per_s": 0.58, "quadrupole_coupling_mm_per_s": -4.8, "Vzz_1e21_V_per_m2": -10.9, "asymmetry": 0.15, "Vzz_axis": "at 39° to its shortest bond (to S)"}}}, "structure": {"cell": {"a": 9.039, "b": 6.659, "c": 11.653, "beta": 89.82}, "sites": [["K", "2a", 0.1034, -0.0019, 0.3526], ["K", "2a", 0.1342, 0.504, 0.1138], ["K", "2a", 0.3522, 0.5, 0.5822], ["Gd", "2a", 0.3858, 0.9808, 0.8526], ["P", "2a", 0.1316, 1.004, 0.6695], ["P", "2a", 0.4001, 0.0174, 0.152], ["S", "2a", 0.0668, 0.513, 0.407], ["S", "2a", 0.1485, 0.7519, 0.7722], ["S", "2a", 0.1577, 0.2434, 0.7799], ["S", "2a", 0.2124, 1.0061, 0.0549], ["S", "2a", 0.3158, 1.0011, 0.5682], ["S", "2a", 0.3933, 0.2566, 0.2608], ["S", "2a", 0.4249, 0.5681, 0.9575], ["S", "2a", 0.4172, 0.7643, 0.2487]], "relaxed_in": "r²SCAN+rVV10", "starting_structure": "a guess, made by putting other elements into another crystal's structure, and relaxing or resizing it with learned potentials"}, "ground_state": {"method": "r²SCAN+rVV10", "program": "dft", "energy_above_hull_meV_per_atom": 0, "magnetic_order": "ferromagnetic", "kind_of_order_is_decided_in_this_method": false}, "notes_on_the_results": {"notes": ["No hyperfine field is given, since in our tests at Eu and Gd its contact part was 3 to 8 times the whole measured field.", "The remaining notes are on the crystal's structure and ground state.", "The magnetic order is undecided, since the lowest states are too close to rank with confidence.", "The gap depends on the order: in r²SCAN+rVV10 and on the same k-points, another state, with opposed spins and no net moment, has a gap that is 0.06 eV wider."]}, "run_times": {"this_property": ["r²SCAN+rVV10 single point with electric field gradients (28 atoms, 60 k-points, spin-polarised): 3.5 min on 16 vCPUs (Intel Xeon)."]}}